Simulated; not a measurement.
{"formula": "Ge2SiO6", "space_group": "Ibam", "property": "refractive index and optical absorption", "method": {"name": "r²SCAN by independent particles, moved to HSE06's gap, without excitons, local fields, phonons or spin–orbit coupling", "program": "dft", "known_error": "In our tests on 54 crystals with direct gaps over 1.2 eV, it missed the refractive index measured below the gap by 3% on average, while Abbe numbers were about a quarter too high, and absorption near the edge was often only half the measured."}, "notes": ["The remaining notes are on the crystal's structure and ground state.", "The gap in r²SCAN is typically 20 to 30% too narrow, by our tests."], "structure": {"cell": {"a": 5.161, "b": 11.198, "c": 9.37}, "sites": [["Ge", "8j", 0.1214, 0.1661, 0], ["Si", "4a", 0, 0, 0.25], ["O", "8j", 0.2092, 0.7996, 0], ["O", "16k", 0.1887, 0.0819, 0.1514]], "relaxed_in": "r²SCAN", "starting_structure": "a calculated one from the Alexandria database"}, "values": {"refractive_index_at_long_wavelengths": 1.56, "electronic_permittivity": 2.43, "refractive_index_at_589_nm": 1.57, "refractive_index_at_589_nm_by_polarisation": {"along a": 1.57, "along b": 1.58, "along c": 1.57}, "birefringence_at_long_wavelengths": 0.011, "birefringence_at_589_nm": 0.011, "abbe_number": 63, "onset_of_direct_absorption_at_1_per_μm_eV": 6.82, "onset_above_band_gap_eV": 0.92, "onset_of_direct_absorption_at_10_per_μm_eV": 7.2, "direct_absorption_at_589_nm_per_μm": 0, "efficiency_of_an_ideal_solar_cell_0.5_μm_thick_by_direct_absorption_percent": 0.0}, "ground_state": {"method": "r²SCAN", "program": "dft", "energy_above_hull_meV_per_atom": 76, "magnetic_order": "none"}, "notes_on_the_results": {"notes": ["Every transition is moved up by 1.23 eV, which makes the least direct gap 5.95 eV, as in HSE06. The band gap in HSE06 is 5.90 eV, and without phonons nothing is absorbed between the two.", "The transition across r²SCAN's least direct gap, at Γ, is forbidden or nearly so: its Kane energy 2|p|²/m is under 0.01 eV. The first transition at that point whose mean Kane energy is 1 eV or more lies 1.00 eV higher.", "Direct absorption that is under 1 per μm, but can still matter in a thick piece, begins at the least direct gap of 5.95 eV.", "Some polarisation reaches 1 per μm at 6.70 eV, and at 6.93 eV all of them do, a spread of 0.23 eV. By axis, it is first reached at 6.70 eV along a, 6.91 eV along b and 6.93 eV along c.", "Up to 13 eV, the mean ε₂, smoothed, has peaks of 1.7 at 8.2 eV and 3.2 at 12.0 eV.", "The onsets share the error of HSE06's gap. In our tests on crystals other than halides to which it gave 4 to 6 eV, HSE06 missed 14 measured band gaps by 0.4 eV on average, nearly always too narrow, and 28 edges of absorption by as much, either way.", "The remaining notes are on the crystal's structure and ground state.", "The crystal's relaxation began in space group C2/c with 18 atoms in the primitive cell, and ended within 0.03 Å of the higher symmetry of space group Ibam."]}, "run_times": {"this_property": ["HSE06 single point with band energies (18 atoms, 18 k-points, bands at 1 k-point): 38 s on 16 vCPUs (AMD EPYC).", "r²SCAN single point with independent-particle optics, 2 runs (18 atoms, 75 k-points): 20 s (1 k-point for the optics, 36 empty bands) and 9.5 min (57 empty bands) on 4 vCPUs (AMD EPYC).", "Together these used 49 vCPU-minutes."]}}